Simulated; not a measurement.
{"material": "amorphous SiO₂/largely crystalline HfO₂ with an oxide layer of 75% Zr and 25% Lu", "family": "dipole layers between amorphous silica and largely crystalline hafnia", "design": {"dopant": "Zr", "codopant": "Lu", "share": 25}, "added_cations_1e14_per_cm2": {"Lu": 1.81, "Zr": 5.44}, "method": "Learned potentials made this structure. NEP89 quenched the two films, and PET-MAD relaxed them, and then, with every mass set to 25 u, melted the middle of the stack at 5000 K, held it at 3200 K for 4.5 ps, cooled it to 1400 K in 9 ps and then to 100 K, and relaxed it. r²SCAN at 500 eV (PAW, Γ point, dipole correction) then relaxed it for up to 12 steps, towards 0.12 eV/Å. Atoms tagged 0 stayed where the potentials put them, and those tagged 2 moved as one body. The undoped stacks' and crystalline oxides' values were calculated beforehand in the DFT code, with the same PAW files. A threshold shift is the vacuum step of a blank, which is the same stack with a layer of HfO₂, less this stack's.", "check_against_measurements": "This method missed its check: for six elements, differences between mean shifts were 0.32 V off, where 0.25 was allowed and predicting no change gives 0.44. That supports a large change's direction, and not its size. The other quantities are unchecked. No measured shift was compared for Lu. No measured shift was compared for Zr.", "limits": "There is no silicon channel, gate metal or fixed charge, and the layer was put at the interface by hand. The potentials have no explicit long-range electrostatics. PET-MAD's energies favour large dipoles more than r²SCAN's do, so it probably exaggerates differences between layers. The slab's free faces can set its gap. The melt's height is fixed by an assumed volume for each oxide, which the added thickness mostly repeats.", "note": "This is one small glass. Its step scatters from glass to glass by 0.6 to 1.2 V, depending on the layer, so only the mean of many is a prediction. A state's shares are as the DFT code divides it among the atoms, and another division would give other shares.", "zero_of_the_shifts": "The blank only adds HfO₂ to HfO₂, which should shift nothing, yet its vacuum step lies 0.26 ± 0.05 V from that of the stack with no layer, for an unknown cause. So the zero of these shifts is unsure by about that much, and those from the blank were mostly more negative than the measured ones. This layer's mean shift is negative from the blank and positive from the stack with no layer, so the calculation doesn't show which way it moves a threshold.", "threshold_shift_of_all_cells_V": {"mean": -0.093, "standard_error": 0.061, "cells": 127, "mean_from_the_stack_with_no_layer": 0.165}, "r2SCAN": {"vacuum_step_hafnia_less_silica_eV": -1.584, "slab_gap_eV": 4.254, "highest_filled_state_shares": {"O": 0.94, "Si": 0.03, "Hf": 0.0, "Lu": 0.03, "Zr": 0.01}, "lowest_empty_state_shares": {"O": 0.39, "Si": 0.0, "Hf": 0.42, "Lu": 0.0, "Zr": 0.19}, "threshold_shift_V": -0.005, "largest_force_left_eV_per_angstrom": 0.056, "dopants": {"Lu": {"effective_coordination_number": 4.69, "oxygen_bond_angstrom": 2.165, "share_of_its_oxygens_on_Si": 0.4, "share_of_its_oxygens_on_Hf": 0.5}, "Zr": {"effective_coordination_number": 4.74, "oxygen_bond_angstrom": 2.059, "share_of_its_oxygens_on_Si": 0.2, "share_of_its_oxygens_on_Hf": 0.64}}, "Si_O_Si_bridges": 44, "oxygens_on_one_Si": 8, "O_O_bonds": 0}, "structure_from_the_learned_potentials": {"cell_angstrom": [10.5, 10.5, 29.0], "elements": "O Si O O Si O O O O O O O Si Si O O Si Si O O Si O O O O O O Si Si O Si Si O Si Si Si O Si O O O Si Si O O O O O Si Si O O Si Si O O O O O O Si O O O O Si O O O O Si O O O O Hf O O Hf O O O O O O O Hf O O O O O O Hf O O O O Hf O O O Hf Hf O O Hf Hf O O O O O O O O Hf O Hf O Hf Hf O Hf O Hf O Hf O Hf Hf O Hf O O Hf O Hf Hf O O Hf O Hf O O O O Lu Zr O O O Zr O O O Lu O Zr Zr Zr O O O Zr O", "tags": "11101010001001110000010010011111101100010101111100010010000101001011001012222211221111222121212211221211112221111112122212222121211121212221121111111111111111111111111", "positions_angstrom": [[2.265, 5.363, 10.1], [10.457, 9.098, 14.198], [8.488, 3.291, 11.325], [10.174, 3.996, 5.284], [6.226, 1.365, 11.868], [6.128, 1.006, 5.762], [5.723, 1.42, 10.308], [4.032, 7.667, 8.385], [0.287, 7.834, 7.6], [8.171, 8.088, 7.949], [3.709, 8.838, 13.662], [9.475, 1.37, 5.675], [5.433, 10.312, 6.656], [3.142, 4.113, 9.609], [9.642, 8.54, 9.991], [7.822, 0.93, 11.869], [9.619, 8.668, 8.349], [2.504, 10.096, 6.917], [2.319, 4.42, 5.662], [2.261, 8.677, 6.115], [0.765, 8.012, 6.055], [6.735, 7.107, 9.918], [1.303, 0.606, 6.545], [10.314, 9.224, 5.444], [8.277, 7.274, 11.978], [5.412, 8.695, 6.338], [7.575, 3.194, 5.586], [1.796, 6.637, 10.915], [3.98, 8.176, 12.209], [4.477, 4.158, 10.586], [6.783, 6.884, 11.492], [8.742, 1.777, 10.798], [10.393, 4.049, 9.792], [4.936, 7.294, 7.081], [5.277, 4.303, 11.993], [0.704, 2.947, 10.729], [6.409, 2.52, 7.888], [6.594, 1.3, 8.949], [6.242, 6.45, 7.528], [2.196, 2.836, 9.998], [8.523, 5.543, 8.508], [9.736, 7.838, 11.459], [10.264, 0.127, 6.329], [8.135, 1.331, 9.365], [0.744, 3.164, 12.321], [9.005, 9.463, 14.797], [6.65, 5.271, 11.777], [5.566, 7.604, 12.307], [9.132, 2.937, 5.992], [0.816, 5.0, 5.916], [6.099, 10.469, 8.139], [1.834, 7.864, 9.879], [6.217, 2.586, 6.263], [9.75, 4.507, 8.381], [0.253, 6.565, 11.399], [9.269, 3.171, 7.596], [0.504, 5.069, 7.514], [4.152, 6.164, 6.204], [0.719, 6.55, 5.352], [3.95, 8.987, 10.772], [3.755, 4.588, 6.435], [4.557, 5.039, 13.239], [2.544, 9.824, 8.51], [3.454, 4.271, 7.999], [10.289, 8.832, 12.593], [7.463, 6.754, 8.521], [5.972, 2.903, 12.448], [5.475, 0.341, 12.782], [3.888, 0.28, 6.515], [4.923, 3.544, 5.936], [3.158, 8.618, 9.38], [9.679, 10.195, 7.791], [1.596, 9.88, 17.414], [2.75, 2.466, 21.696], [0.024, 2.458, 21.891], [4.154, 7.708, 22.186], [2.782, 0.71, 23.647], [8.034, 0.71, 23.648], [10.421, 4.095, 18.304], [4.242, 9.625, 18.254], [0.018, 5.955, 21.895], [8.028, 4.209, 23.662], [3.995, 2.511, 17.866], [6.729, 4.124, 19.786], [4.019, 0.166, 15.875], [4.067, 7.694, 19.991], [9.401, 4.205, 22.187], [2.778, 4.207, 23.657], [0.343, 0.703, 23.706], [9.601, 5.898, 18.291], [2.741, 5.952, 21.699], [7.054, 4.927, 14.513], [7.991, 5.953, 21.701], [8.054, 5.876, 19.513], [8.001, 2.469, 21.701], [0.024, 9.453, 21.887], [8.656, 7.077, 16.197], [1.539, 7.848, 19.463], [1.492, 2.458, 23.279], [8.031, 7.706, 23.652], [1.35, 0.704, 19.636], [5.589, 7.713, 23.716], [4.885, 7.646, 18.061], [0.071, 0.65, 17.995], [9.102, 9.726, 17.851], [9.201, 4.119, 20.047], [4.154, 4.209, 22.186], [6.743, 2.461, 23.283], [5.27, 9.457, 21.895], [6.596, 0.68, 19.259], [9.123, 0.682, 20.058], [6.653, 2.696, 17.571], [8.683, 7.724, 20.077], [4.028, 4.022, 20.044], [9.203, 2.339, 18.198], [0.339, 7.706, 23.711], [8.374, 2.431, 16.194], [5.594, 0.709, 23.709], [9.406, 7.704, 22.183], [5.587, 4.209, 23.715], [7.948, 9.546, 19.543], [4.16, 0.711, 22.183], [2.779, 7.706, 23.654], [6.738, 5.958, 23.286], [5.275, 2.462, 21.894], [7.742, 2.366, 19.597], [5.267, 5.961, 21.9], [2.614, 9.578, 19.512], [2.748, 9.456, 21.698], [2.444, 6.138, 19.669], [7.865, 8.815, 16.325], [1.462, 4.354, 19.631], [1.49, 9.453, 23.279], [1.393, 2.546, 17.824], [8.0, 9.456, 21.699], [2.652, 2.42, 19.588], [0.336, 4.205, 23.713], [9.411, 0.705, 22.181], [6.741, 9.458, 23.281], [3.851, 0.828, 20.078], [6.711, 8.685, 18.132], [1.487, 5.953, 23.283], [2.084, 2.852, 14.947], [5.286, 0.792, 17.591], [10.34, 1.525, 10.631], [6.716, 0.316, 16.182], [8.771, 2.607, 14.191], [1.273, 5.101, 16.827], [0.463, 1.912, 14.077], [5.451, 5.88, 14.851], [10.025, 1.313, 16.106], [9.328, 4.125, 16.407], [4.627, 4.612, 16.172], [8.422, 4.25, 13.107], [3.766, 5.817, 18.225], [9.836, 5.354, 13.919], [1.07, 10.303, 14.334], [5.439, 9.853, 14.54], [3.689, 7.76, 16.389], [2.688, 3.697, 16.477], [2.526, 9.233, 15.729], [5.282, 4.304, 18.387], [6.21, 7.927, 15.352], [0.719, 7.901, 15.07], [6.367, 6.11, 18.268], [10.173, 6.007, 15.734], [2.88, 6.979, 12.077]]}, "structure_after_r2SCAN": {"cell_angstrom": [10.5, 10.5, 29.0], "elements": "O Si O O Si O O O O O O O Si Si O O Si Si O O Si O O O O O O Si Si O Si Si O Si Si Si O Si O O O Si Si O O O O O Si Si O O Si Si O O O O O O Si O O O O Si O O O O Si O O O O Hf O O Hf O O O O O O O Hf O O O O O O Hf O O O O Hf O O O Hf Hf O O Hf Hf O O O O O O O O Hf O Hf O Hf Hf O Hf O Hf O Hf O Hf Hf O Hf O O Hf O Hf Hf O O Hf O Hf O O O O Lu Zr O O O Zr O O O Lu O Zr Zr Zr O O O Zr O", "tags": "11101010001001110000010010011111101100010101111100010010000101001011001012222211221111222121212211221211112221111112122212222121211121212221121111111111111111111111111", "positions_angstrom": [[2.297, 5.312, 10.112], [10.638, 8.968, 14.092], [8.481, 3.267, 11.225], [10.174, 3.996, 5.284], [6.241, 1.38, 11.827], [6.128, 1.006, 5.762], [5.717, 1.462, 10.285], [4.032, 7.667, 8.385], [0.287, 7.834, 7.6], [8.171, 8.088, 7.949], [3.774, 8.793, 13.603], [9.475, 1.37, 5.675], [5.433, 10.312, 6.656], [3.169, 4.074, 9.596], [9.647, 8.542, 9.978], [7.826, 0.91, 11.828], [9.619, 8.668, 8.349], [2.504, 10.096, 6.917], [2.319, 4.42, 5.662], [2.261, 8.677, 6.115], [0.765, 8.012, 6.055], [6.748, 7.133, 9.91], [1.303, 0.606, 6.545], [10.314, 9.224, 5.444], [8.298, 7.308, 11.977], [5.412, 8.695, 6.338], [7.575, 3.194, 5.586], [1.788, 6.592, 10.876], [3.986, 8.124, 12.152], [4.527, 4.126, 10.534], [6.821, 6.875, 11.471], [8.756, 1.747, 10.753], [10.417, 4.026, 9.766], [4.936, 7.294, 7.081], [5.334, 4.294, 11.93], [0.73, 2.916, 10.672], [6.409, 2.52, 7.888], [6.594, 1.3, 8.949], [6.242, 6.45, 7.528], [2.223, 2.79, 9.955], [8.523, 5.543, 8.508], [9.768, 7.793, 11.407], [10.264, 0.127, 6.329], [8.142, 1.276, 9.335], [0.768, 3.156, 12.254], [9.179, 9.358, 14.642], [6.703, 5.259, 11.705], [5.58, 7.579, 12.262], [9.132, 2.937, 5.992], [0.816, 5.0, 5.916], [6.099, 10.469, 8.139], [1.832, 7.819, 9.843], [6.217, 2.586, 6.263], [9.75, 4.507, 8.381], [0.226, 6.482, 11.291], [9.269, 3.171, 7.596], [0.504, 5.069, 7.514], [4.152, 6.164, 6.204], [0.719, 6.55, 5.352], [3.941, 8.964, 10.749], [3.755, 4.588, 6.435], [4.591, 5.047, 13.149], [2.544, 9.824, 8.51], [3.454, 4.271, 7.999], [10.462, 8.748, 12.489], [7.463, 6.754, 8.521], [6.016, 2.905, 12.429], [5.437, 0.35, 12.686], [3.888, 0.28, 6.515], [4.923, 3.544, 5.936], [3.142, 8.604, 9.363], [9.679, 10.195, 7.791], [1.75, 9.706, 17.248], [2.901, 2.304, 21.447], [0.176, 2.296, 21.641], [4.306, 7.545, 21.937], [2.934, 0.547, 23.398], [8.185, 0.547, 23.398], [10.586, 3.897, 18.064], [4.376, 9.435, 18.03], [0.169, 5.792, 21.646], [8.179, 4.046, 23.412], [4.146, 2.348, 17.644], [6.901, 3.991, 19.542], [4.184, 0.033, 15.748], [4.212, 7.534, 19.774], [9.552, 4.042, 21.937], [2.93, 4.044, 23.407], [0.495, 0.541, 23.456], [9.814, 5.733, 18.032], [2.893, 5.79, 21.45], [7.137, 4.904, 14.382], [8.143, 5.79, 21.451], [8.243, 5.724, 19.243], [8.152, 2.306, 21.451], [0.176, 9.29, 21.638], [8.779, 6.951, 16.056], [1.694, 7.664, 19.212], [1.643, 2.295, 23.029], [8.182, 7.543, 23.402], [1.509, 0.551, 19.435], [5.741, 7.55, 23.467], [5.049, 7.491, 17.856], [0.234, 0.494, 17.786], [9.264, 9.576, 17.635], [9.366, 3.965, 19.794], [4.306, 4.046, 21.936], [6.894, 2.298, 23.034], [5.422, 9.295, 21.645], [6.766, 0.523, 19.059], [9.294, 0.526, 19.822], [6.787, 2.538, 17.374], [8.859, 7.557, 19.824], [4.186, 3.863, 19.804], [9.349, 2.167, 17.979], [0.491, 7.544, 23.462], [8.496, 2.247, 16.0], [5.745, 0.546, 23.459], [9.557, 7.541, 21.934], [5.738, 4.046, 23.465], [8.119, 9.393, 19.312], [4.311, 0.548, 21.933], [2.93, 7.543, 23.404], [6.889, 5.795, 23.037], [5.427, 2.299, 21.644], [7.888, 2.218, 19.368], [5.419, 5.798, 21.65], [2.748, 9.401, 19.275], [2.9, 9.294, 21.448], [2.597, 5.955, 19.425], [8.017, 8.687, 16.13], [1.626, 4.167, 19.4], [1.642, 9.291, 23.029], [1.542, 2.354, 17.587], [8.152, 9.294, 21.449], [2.805, 2.251, 19.35], [0.488, 4.042, 23.463], [9.562, 0.542, 21.931], [6.892, 9.295, 23.031], [4.027, 0.67, 19.813], [6.855, 8.551, 17.939], [1.638, 5.79, 23.033], [2.269, 2.62, 14.712], [5.426, 0.648, 17.422], [10.357, 1.493, 10.607], [6.889, 0.211, 15.993], [8.862, 2.499, 14.022], [1.451, 4.899, 16.606], [0.579, 1.754, 13.906], [5.524, 5.842, 14.753], [10.174, 1.166, 15.894], [9.468, 3.954, 16.207], [4.765, 4.438, 15.99], [8.509, 4.198, 13.028], [3.947, 5.683, 18.015], [9.934, 5.3, 13.803], [1.263, 10.155, 14.233], [5.596, 9.773, 14.378], [3.914, 7.542, 16.132], [2.856, 3.497, 16.228], [2.718, 9.07, 15.567], [5.437, 4.161, 18.158], [6.372, 7.843, 15.152], [0.876, 7.759, 14.951], [6.547, 5.967, 18.018], [10.312, 5.884, 15.63], [2.851, 6.961, 12.056]]}, "run_times": ["melt and quench of 2 cells with the learned potential PET-MAD, 64 runs (167 atoms): 2,313 to 8,141 s each on 4 vCPUs (AMD EPYC, Intel Xeon).", "r²SCAN relaxation, 128 runs (167 atoms): 123 to 738 s each on 16 vCPUs (AMD EPYC, Intel Xeon).", "HSE06 single point, 4 runs (167 atoms): 659 to 696 s each on 16 vCPUs (AMD EPYC)."]}